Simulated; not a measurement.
{"formula": "AgF2", "space_group": "Pbcn", "property": "refractive index and optical absorption", "method": {"name": "r²SCAN+rVV10 by independent particles, moved to HSE06's gap, without excitons, local fields, phonons or spin–orbit coupling", "program": "dft", "known_error": "We have no test on magnets, and in our tests on 54 other crystals with direct gaps over 1.2 eV, it missed the refractive index measured below the gap by 3% on average."}, "notes": ["The onsets share the error of HSE06's gap. We have no test on such magnets, and in our tests on 44 magnetic insulators of 3d metals HSE06 missed the measured gap by 0.7 eV on average.", "Coordinates of k are in the reciprocal axes of the conventional cell.", "The remaining notes are on the crystal's structure and ground state.", "Without a U, the gap in r²SCAN+rVV10 of a compound with moments on an open d shell can be several times too narrow.", "r²SCAN+rVV10 can choose the wrong magnetic order, or give one to a crystal that really has none."], "caution": "Some of these results are doubtful; see the notes after them.", "values": {"refractive_index_at_long_wavelengths": 2.19, "electronic_permittivity": 4.79, "refractive_index_at_589_nm": 2.53, "refractive_index_at_589_nm_by_polarisation": {"along a": 1.95, "along b": 2.38, "along c": 3.13}, "birefringence_at_long_wavelengths": 0.748, "birefringence_at_589_nm": 1.181, "abbe_number": null, "onset_of_direct_absorption_at_1_per_μm_eV": 2.61, "onset_above_band_gap_eV": 0.01, "onset_of_direct_absorption_at_10_per_μm_eV": 2.66, "direct_absorption_at_589_nm_per_μm": 0, "efficiency_of_an_ideal_solar_cell_0.5_μm_thick_by_direct_absorption_percent": 10.4}, "structure": {"cell": {"a": 5.451, "b": 9.987, "c": 5.693}, "sites": [["Ag", "8d", 0.1975, 0.1299, 0.0451], ["F", "4c", 0, 0.2737, 0.25], ["F", "4c", 0, 0.7997, 0.25], ["F", "8d", 0.2145, 0.4533, 0.8704]], "relaxed_in": "r²SCAN+rVV10", "starting_structure": "a calculated one from the Materials Cloud three-dimensional crystals database, as copied in the data set Massive Atomic Diversity"}, "ground_state": {"method": "r²SCAN+rVV10", "program": "dft", "energy_above_hull_meV_per_atom": 47, "magnetic_order": "antiferromagnetic"}, "notes_on_the_results": {"notes": ["Every transition is moved up by 1.76 eV, which makes the least direct gap 2.61 eV, as in HSE06. That is also its band gap, to within 0.02 eV.", "The transition across r²SCAN+rVV10's least direct gap, at a point near k = (0.48, 0.5, 0.43), is weak: its Kane energy 2|p|²/m is 0.06 eV, as a mean over polarisations (0.02 along a, 0.01 along b and 0.16 along c). That is summed over the 2 transitions within about 0.03 eV of the lowest. No transition at that point up to 3.0 eV higher has a mean Kane energy of 1 eV. But absorption is strong just above that gap, so the transition across the least direct gap doesn't describe the edge.", "The polarisations' onsets lie close together: their spread, from where one reaches 1 per μm to where all do, is 0.01 eV.", "Up to 10 eV, the mean ε₂, smoothed, has peaks of 10 at 3.0 eV and 2.1 at 6.2 eV.", "The mean index rises by 0.6555 from 656 to 486 nm, for an Abbe number of 2.3, which doesn't count, since the crystal absorbs at or near those wavelengths.", "Sunlight (AM1.5G) offers 5.0 mA/cm² above the band gap of 2.61 eV, of which a film 500 nm thick on a mirror, with no reflection at its front, absorbs 4.9. With only the radiative loss of a perfect absorber with that gap, a film's efficiency would be 10.4%. That is as uncertain as the absorption near the edge.", "The shift exceeds the gap that it corrects, so the strength of the absorption near the edge is uncertain. Where that absorption is strong, the index is uncertain too, even at long wavelengths. In a magnet one shift for all transitions is crude, and those within an ion's own shell, which colour many such crystals, are missing.", "The remaining notes are on the crystal's structure and ground state.", "The crystal's relaxation moved far from the starting structure.", "The crystal lies 47 meV per atom above another structure of this formula, a measured one (COD 1509321) in space group Pbca."]}, "run_times": {"this_property": ["HSE06 single point with band energies (24 atoms, 24 k-points, bands at 9 k-points, spin-polarised): 1.9 min on 16 vCPUs (AMD EPYC).", "r²SCAN+rVV10 single point with independent-particle optics, 2 runs (24 atoms, 144 k-points, spin-polarised): 53 s (1 k-point for the optics, 31 empty bands) and 17 min (69 empty bands) on 16 vCPUs (AMD EPYC).", "Together these used 5.2 vCPU-hours."]}}